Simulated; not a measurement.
{"formula": "CuMg2InS4", "space_group": "I-42m", "property": "effective masses", "method": {"name": "r²SCAN without spin–orbit coupling or phonons, as the bare bands' conductivity masses, averaged over each edge's carriers at 300 K", "program": "The DFT code and BoltzTraP2 26.3.1", "known_error": "In our tests against HSE06 with spin–orbit coupling, r²SCAN's mean masses were 8% off for the electrons of 12 semiconductors and 13% off for the holes of nine, which were mostly too light."}, "notes": ["A carrier's mass is the harmonic mean over directions.", "The distance to the next band is the least at one k-point, among the states within 0.1 eV of the edge.", "Spin–orbit coupling on its heavy atoms can change the masses markedly.", "Spin–orbit coupling splits a degenerate valence top, and can make the holes' density-of-states mass lighter.", "The remaining notes are on the crystal's structure and ground state.", "r²SCAN puts Cu's and Ag's filled d levels too high, so such a compound's gap is typically 0.6 to 1.1 eV too narrow, and can close."], "values": {"electron_mass_mₑ": 0.25, "electron_masses_by_direction_mₑ": {"in the ab plane": 0.23, "along c": 0.28}, "electron_density_of_states_mass_mₑ": 0.24, "effective_density_of_conduction_states_at_300_K_per_cm3": 2.9e+18, "conduction_bottom_at": "Γ", "distance_to_the_next_conduction_band_eV": 1.17, "hole_mass_mₑ": 2.2, "hole_masses_by_direction_mₑ": {"in the ab plane": 1.8, "along c": 4.2}, "hole_density_of_states_mass_mₑ": 6.2, "effective_density_of_valence_states_at_300_K_per_cm3": 3.9e+20, "valence_top_at": "Γ", "distance_to_the_next_valence_band_eV": 0.0}, "structure": {"cell": {"a": 5.609, "c": 11.158}, "sites": [["Cu", "2a", 0, 0, 0], ["Mg", "4d", 0, 0.5, 0.25], ["In", "2b", 0, 0, 0.5], ["S", "8i", 0.2385, 0.2385, 0.1223]], "relaxed_in": "r²SCAN", "starting_structure": "a calculated one, made by putting other elements into a structure from the Materials Project or the Crystallography Open Database and relaxing it with the learned potential PET-OMat"}, "ground_state": {"method": "r²SCAN", "program": "dft", "energy_above_hull_meV_per_atom": 28, "magnetic_order": "none"}, "notes_on_the_results": {"notes": ["Two bands meet at the valence top."]}, "run_times": {"this_property": ["r²SCAN single point with band energies, 3 runs (8 atoms, 75 k-points): from 4 s (bands at 1 k-point) to 15 s (bands at 79 k-points) on 4 vCPUs (AMD EPYC), summing to 30 s.", "r²SCAN single point with band energies, 4 runs (8 atoms, 75 k-points): from 8 s (bands at 253 k-points) to 15 s (bands at 320 k-points) on 16 vCPUs (AMD EPYC), summing to 48 s.", "BoltzTraP2, band interpolation and Boltzmann transport (8 atoms, 4 bands, 535 irreducible k-points): 16 s on 4 vCPUs (Intel Xeon).", "Together these used 16 vCPU-minutes."]}}